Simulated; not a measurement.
{"formula": "Sr2TaVO6", "space_group": "I4/m", "property": "lattice thermal conductivity", "of": {"temperature_K": 300}, "method": {"name": "the phonons' Boltzmann equation with three-phonon, four-phonon and isotope scattering but none by spins, and wave-like tunnelling between branches, on forces from r²SCAN+U", "program": "The DFT code, phono3py 4.13 and FourPhonon 1.3, with our own scripts for the force constants", "known_error": "Our test against measurement left out runs that failed such a check."}, "notes": ["Ta and V are ordered here on sites with like surroundings, over which a real sample may mix them at random. The conductivity is the ordered model's. Scattering by disorder is left out, so the disordered alloy's may be several times lower, above all where it mixes unlike masses.", "The forces are those of the antiferromagnetic state that was calculated, at 0 K. Heat that the spins carry is left out, and so is their scattering of phonons. That scattering would lower the lattice's part, above all where the spins are disordered. In our test at 300 K, MnF₂, MnO and MnTe, and NiO and Fe₂O₃ with a U, came out at 0.7 to 1.4 times their measured conductivities, but Cr₂O₃ at 3.4 times.", "An element's sites are numbered in the order in which the structure lists them.", "Wavevectors q are in the reciprocal axes of the conventional cell.", "The values leave out spin–orbit coupling.", "The remaining notes are on the crystal's structure and ground state.", "In our tests on oxides, the gap in r²SCAN with a U missed measured ones by 0.5 eV on average, and was about as often too wide as too narrow.", "r²SCAN+U can choose the wrong magnetic order, or give one to a crystal that really has none."], "caution": "Some of these results are doubtful; see the notes after them.", "values": {"conductivity_W_per_m_K": null}, "structure": {"cell": {"a": 5.548, "c": 8.092}, "sites": [["Sr", "4d", 0, 0.5, 0.25], ["Ta", "2a", 0, 0, 0], ["V", "2b", 0, 0, 0.5], ["O", "4e", 0, 0, 0.2447], ["O", "8h", 0.2141, 0.286, 0]], "relaxed_in": "r²SCAN+U (U = 1 eV on V)", "starting_structure": "a calculated one from the Materials Project"}, "ground_state": {"method": "r²SCAN+U", "program": "dft", "energy_above_hull_meV_per_atom": 0, "magnetic_order": "antiferromagnetic"}, "notes_on_the_results": {"notes": ["Those differ slightly, which adds to the error of any difference between the runs, and can by itself fail a check.", "The conductivity isn't settled, since the fitted force constants miss the cubic forces by 34.7%, where the limit is 25%. That is a failure of the fit, which in a magnet or a metal can come of the electrons changing their state as the atoms move.", "The solution itself came to 5.55 W/(m K), as a mean over directions. That and the figures below may be far off, and count as no values. The force constants were fitted to the forces in 64 randomly displaced supercells, with Born charges found by perturbation theory with PBEsol+U, on the crystal as relaxed in that, with a U of 2.4 eV on V.", "By direction, the solution came to 5.56 W/(m K) in the plane of a and b, and 5.54 along c.", "The heat capacity is 2.66 MJ/(m³ K). In displacements as large as classical thermal motion's, the cubic forces are 14% of the harmonic ones. The strongest bonds set that figure, which says little of a loosely held atom. Over all the modes, most of which carry little heat, the phonons' widths are on average 2.4% of their frequencies. Four-phonon collisions make 10% of the scattering of those that carry the heat.", "Half of the heat is carried by phonons below 75 cm⁻¹, and nine tenths below 298, in a spectrum that reaches 834. Half is carried by free paths of over 19 nm, in modes that hold 1.1% of the heat capacity. Half is carried by phonons that are faster than 3.0 km/s, and half by those that live longer than 6.2 ps. These medians follow whichever modes still carry the heat, so more scattering can raise them.", "By frequency, in steps of 50 cm⁻¹ from zero, the shares of the heat are 28, 33, 10, 11, 4, 4, 3 and 3%, with 4% above 400. By branch, counted from the lowest at each wavevector, the first 6 carry 19, 21, 22, 3, 2 and 1%, and the other 24 together 32%.", "These are the 8 modes with the largest shares of the heat on this mesh of 810 wavevectors, each with its number of equivalent wavevectors, its frequency, speed and lifetime, and their joint share: branch 3 at q = (1/9, 0, 0), ×4, 44 cm⁻¹, 6.4 km/s, 28 ps, 6.2%; branch 3 at q = (1/9, 0, 1/5), ×8, 67 cm⁻¹, 5.9 km/s, 12 ps, 4.7%; branch 1 at q = (1/9, 0, 0), ×4, 24 cm⁻¹, 3.5 km/s, 58 ps, 3.9%; branch 3 at q = (1/9, 1/9, 0), ×4, 61 cm⁻¹, 6.1 km/s, 16 ps, 2.8%; branch 2 at q = (1/9, 0, 0), ×4, 26 cm⁻¹, 3.8 km/s, 36 ps, 2.8%; branch 2 at q = (1/9, 0, 1/5), ×8, 39 cm⁻¹, 3.4 km/s, 21 ps, 2.7%; branch 3 at q = (0, 0, 1/5), ×2, 51 cm⁻¹, 5.9 km/s, 18 ps, 2.2%; branch 1 at q = (0, 0, 1/5), ×2, 30 cm⁻¹, 3.4 km/s, 49 ps, 2.1%. The modes nearest Γ also stand for the longer waves that the mesh misses, so their shares, and those of the lowest frequencies, depend on the mesh.", "It would be 12% higher without four-phonon scattering, the same with one isotope of each element, and 1% lower by relaxation times, which treat every collision as resisting the flow. Tunnelling between modes gives 8% of it, or 0.47 W/(m K), which is left out of the shares of the heat above. Our own correction for the longest sound waves, which phono3py's mesh samples poorly, gives 13% of the conductivity. In grains of 100 nm, whose walls scatter every phonon, it is 4.16 W/(m K), or 75% as much. That includes 0.47 W/(m K) of tunnelling, which was calculated again with the walls' scattering added to the modes' widths. Of the heat in those grains, tunnelling aside, half is carried below 102 cm⁻¹ and nine tenths below 337, and the lowest three branches carry 49%. Tunnelling isn't calculated again for the mean values without four-phonon scattering and with one isotope of each element, but is held at 0.47 W/(m K).", "By the fitted force constants, the lowest optical mode at Γ is 71 cm⁻¹, with 94% of its kinetic energy on O (51% on O1 and 43% on O2); and the lowest mode of the waves that double the cell, at q = (1/2, 1/2, 0), is 65 cm⁻¹, with 66% of its kinetic energy on O (33% on O2 and 32% on O1) and 34% on Sr. A mode can be low because its atoms are heavy, so these shares needn't show which atom is held most loosely.", "A separate calculation of its harmonic spectrum, by frozen waves, found no imaginary mode at its own wavevectors."]}, "run_times": {"this_property": ["Drawing of randomly displaced supercells: 2 s on 4 vCPUs (AMD EPYC).", "r²SCAN+U single point, 64 runs (spin-polarised): from 45 s (60 atoms, 6 k-points) to 10 min (100 atoms, 12 k-points) on 16 vCPUs (AMD EPYC), summing to 3.7 h.", "r²SCAN+U single point (60 atoms, 18 k-points, spin-polarised): 20 min on 16 vCPUs (AMD EPYC).", "r²SCAN+U single point, 3 runs (80 atoms, spin-polarised): from 17 min (2×2×2 k-mesh) to 34 min (12 k-points) on 32 vCPUs (AMD EPYC), summing to 71 min.", "r²SCAN+U single point, with its SCF unconverged, 3 runs (80 atoms, spin-polarised): from 9.1 min (2×2×2 k-mesh) to 16 min (12 k-points) on 16 vCPUs (AMD EPYC), summing to 41 min.", "PBEsol+U single point, 4 runs (20 atoms, spin-polarised): from 10 s (24 k-points, light settings) to 23 s (36 k-points) on 4 vCPUs (AMD EPYC), summing to 63 s.", "PBEsol+U single point (20 atoms, 192 k-points, spin-polarised): 22 s on 16 vCPUs (AMD EPYC).", "PBEsol+U search for the lowest filling of the orbitals, 2 runs (20 atoms, 12 k-points, spin-polarised, light settings): 8 to 49 s each on 4 vCPUs (AMD EPYC).", "PBEsol+U relaxation, 2 runs (20 atoms, spin-polarised): 19 s (150 k-points, 2 steps) and 34 s (72 k-points, 8 steps) on 16 vCPUs (AMD EPYC).", "PBEsol+U single point with band energies, 2 runs (20 atoms, 150 k-points, spin-polarised): 22 s (bands at 74 k-points) and 33 s (bands at 275 k-points) on 16 vCPUs (AMD EPYC).", "PBEsol+U DFPT permittivity and Born charges with their ground state (20 atoms, 150 k-points, further k-points of its own for the field's response, spin-polarised): 3.8 min on 16 vCPUs (AMD EPYC).", "phono3py and FourPhonon, phonon Boltzmann transport with three-phonon scattering and randomly sampled four-phonon processes, after a fit of force constants to given forces (10 atoms, 810 three-phonon q-points): 3.8 min on 16 vCPUs (AMD EPYC).", "Together these used 116 vCPU-hours."]}}